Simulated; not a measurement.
{"formula": "CrCoGe", "space_group": "P6_3/mmc", "property": "electric field gradients and quadrupole couplings", "method": {"name": "r²SCAN", "program": "dft", "known_error": "In our tests on 74 crystals, none a known magnet or with a U, 83 quadrupole couplings lay typically 10% from the measured ones, but small ones can be far off, and in four salts with nearly degenerate d orbitals Fe's Mössbauer splittings were mostly 1.6 to 3 times too large."}, "notes": ["The gradients are for atoms at rest. Vzz is the tensor's principal value of largest size. A coupling is the size of eQVzz/h, for the isotope's tabulated quadrupole moment Q (Stone, IAEA, INDC(NDS)-0833, 2021).", "The gradients are those of the magnetic state, whose order, uneven filling of the orbitals or slight distortion can give a site a gradient or an asymmetry that the structure's symmetry forbids. Where it makes a site's atoms differ, the largest is given. An NQR line leaves out the hyperfine field of that order, which would split it.", "The remaining notes are on the crystal's structure and ground state.", "A real form can lie above another if it is made at high pressure or temperature. DFT can also misrank two forms, as r²SCAN puts rutile above anatase, and hcp Co above bcc.", "r²SCAN puts the magnetic metals Cr, Fe and Co too low in energy beside many of their compounds, so one that has been made can seem unstable, most of all where that element is among its competing phases.", "r²SCAN can give a metal moments that are too large, or that the real one lacks, and can choose the wrong order.", "r²SCAN's large moments on Cr made several metals' volumes over 5% too large in our tests."], "caution": "Some of these results are doubtful; see the notes after them.", "structure": {"cell": {"a": 4.096, "c": 5.154}, "sites": [["Cr", "2a", 0, 0, 0], ["Co", "2c", "1/3", "2/3", 0.25], ["Ge", "2d", "1/3", "2/3", 0.75]], "relaxed_in": "r²SCAN", "starting_structure": "a measured one from the Crystallography Open Database"}, "values": {"sites": {"Cr": {"Vzz_1e21_V_per_m2": -0.23, "asymmetry": 0.0, "isotope": "53Cr", "quadrupole_coupling_size_MHz": 0.837, "highest_NQR_line_MHz": 0.419}, "Co": {"Vzz_1e21_V_per_m2": 2.11, "asymmetry": 0.0, "Vzz_axis": "along c (towards a neighbouring Ge)", "isotope": "59Co", "quadrupole_coupling_size_MHz": 21.5, "highest_NQR_line_MHz": 4.6}, "Ge": {"Vzz_1e21_V_per_m2": 9.34, "asymmetry": 0.0, "isotope": "73Ge", "quadrupole_coupling_size_MHz": 44.3, "highest_NQR_line_MHz": 7.38}}}, "ground_state": {"method": "r²SCAN", "program": "dft", "energy_above_hull_meV_per_atom": 41, "magnetic_order": "antiferromagnetic"}, "notes_on_the_results": {"notes": ["By Löwdin's projections, Co's d orbitals hold 8.03 electrons, and dxy + dx²−y² − (dxz + dyz)/2 − dz² is −0.08, with z along the axis of Vzz. These counts move charge from anions to cations, so they compare only between sites with like neighbours, and to about 0.03 electron. A positive imbalance makes Vzz more positive, but uneven p orbitals, which aren't counted, often outweigh it.", "At Cr and Ge, a coarser mesh of k-points may change the gradient by up to a quarter, or by 0.04 × 10²¹ V/m² where it is small.", "The remaining notes are on the crystal's structure and ground state.", "The crystal lies 41 meV per atom above another structure of this formula, one built by analogy in space group Pnma."]}, "run_times": {"this_property": ["r²SCAN single point with electric field gradients, 2 runs (6 atoms, spin-polarised): 25 s (3,328 k-points) and 48 s (6,400 k-points) on 16 vCPUs (AMD EPYC).", "r²SCAN single point (6 atoms, 1,440 k-points, spin-polarised): 51 s on 4 vCPUs (AMD EPYC).", "Together these used 23 vCPU-minutes."]}}